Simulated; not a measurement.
{"formula": "C24H26O6S2", "space_group": "P-1", "property": "band gap", "method": {"name": "HSE06, without phonons or spin–orbit coupling, but for the values that name the coupling", "program": "dft", "known_error": ""}, "notes": ["Coordinates of k are in the reciprocal axes of the conventional cell."], "values": {"band_gap_eV": 3.69, "gap_type": "indirect", "valence_top_at": "zone-boundary point k = (0.5, −0.5, 0)", "conduction_bottom_at": "Γ", "least_direct_gap_eV": 3.78, "least_direct_gap_at": "zone-boundary point k = (0, 0.5, 0)", "band_gap_with_spin_orbit_eV": 3.69}, "structure": {"cell": {"a": 6.479, "b": 8.462, "c": 10.301, "alpha": 97.56, "beta": 97.71, "gamma": 95.52}, "sites": [["C", "2i", 0.0233, 0.2506, 0.044], ["C", "2i", 0.1389, 0.528, 0.6873], ["C", "2i", 0.1845, 0.0407, 0.6701], ["C", "2i", 0.1836, 0.6646, 0.63], ["C", "2i", 0.3009, 0.4543, 0.7484], ["C", "2i", 0.3413, 0.0102, 0.5791], ["C", "2i", 0.397, 0.134, 0.5094], ["C", "2i", 0.3915, 0.7294, 0.6329], ["C", "2i", 0.3986, 0.7964, 0.0092], ["C", "2i", 0.4474, 0.349, 0.309], ["C", "2i", 0.4449, 0.8716, 0.5698], ["C", "2i", 0.4917, 0.4854, 0.2515], ["H", "2i", -0.0093, 0.798, 0.8644], ["H", "2i", -0.002, 0.6223, 0.9454], ["H", "2i", -0.0225, 0.4773, 0.6837], ["H", "2i", 0.0534, 0.845, 0.3067], ["H", "2i", 0.0577, 0.7203, 0.58], ["H", "2i", 0.1731, 0.2297, 0.012], ["H", "2i", 0.2646, 0.3487, 0.7941], ["H", "2i", 0.2858, 0.3007, 0.3079], ["H", "2i", 0.3207, 0.2421, 0.5226], ["H", "2i", 0.3651, 0.5463, 0.2086], ["H", "2i", 0.3907, 0.6659, -0.0017], ["H", "2i", 0.3925, 0.8376, 0.9128], ["H", "2i", 0.4624, 0.146, 0.9235], ["O", "2i", 0.0354, 0.121, 0.6218], ["O", "2i", 0.1731, 0.7697, 0.2004], ["O", "2i", 0.1989, 1.0026, 0.7817], ["S", "2i", 0.1776, 0.8577, 0.0809]], "relaxed_in": "r²SCAN+rVV10", "starting_structure": "a measured one, of the deuterated compound, from the Crystallography Open Database"}, "ground_state": {"method": "r²SCAN+rVV10", "program": "dft", "energy_above_hull_meV_per_atom": 170, "band_gap_eV": 3.02, "magnetic_order": "none"}, "notes_on_the_results": {"notes": ["Spin–orbit coupling doesn't change the gap in r²SCAN on this structure, and so is taken not to change HSE06's.", "The remaining notes are on the crystal's structure and ground state.", "Its volume ends 8% smaller than in the measured structure from which it began. The calculation leaves out thermal and zero-point expansion."]}, "run_times": {"this_property": ["HSE06 single point with band energies (58 atoms, 12 k-points, bands at 7 k-points): 65 s on 16 vCPUs (Intel Xeon).", "r²SCAN single point, 2 runs (58 atoms): 7 s (20 k-points) and 12 s (72 k-points) on 16 vCPUs (AMD EPYC).", "r²SCAN single point with band energies, 2 runs (58 atoms, 20 k-points, bands at 53 k-points): 13 to 50 s each on 16 vCPUs.", "r²SCAN+SOC single point with band energies (58 atoms, 20 k-points, with a search for the band edges over many further k-points): 43 s on 16 vCPUs (Intel Xeon).", "Together these used 51 vCPU-minutes.", "Of these, the runs added for a study of the band edges with spin–orbit coupling (methods run: r²SCAN, r²SCAN+SOC) used 33 vCPU-minutes.", "A calculation may also rest on runs that weren't added for it."]}}